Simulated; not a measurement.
{"formula": "DyCu(TeO3)2Cl", "space_group": "P2_1/c", "property": "Bader charges", "method": {"name": "r²SCAN+U (U = 3 eV on Cu), with Bader's analysis of the density", "program": "our DFT code", "known_error": "In our tests on ten compounds of lanthanides with 4f in the core, our DFT code's charge on the lanthanide was 0.03 to 0.08 e higher than VASP's, and no other element's differed by more."}, "notes": ["Sites are numbered by element in the order of the structure's list, and are given only where an element's atoms differ by 0.05 e or more.", "A Bader charge is not an oxidation state: in a salt it's usually smaller, and in an alloy it also counts how the atoms share the space.", "Our own script averages the atoms' charges, and gives any maximum of the density on a bond between two like atoms of a non-metal or metalloid to those atoms.", "The values leave out spin–orbit coupling.", "The remaining notes are on the crystal's structure and ground state.", "Dy is calculated as trivalent, with its 4f electrons held in the core, so their moment and levels are left out. Its PAW file is pslibrary's, regenerated with an added f projector that was set by agreement with VASP.", "In our tests on ten oxides and oxychlorides of divalent Cu, the gap in r²SCAN with a U missed measured ones by 0.4 eV on average, and was from 1.0 too narrow to 0.4 too wide.", "The ground state leaves out spin–orbit coupling, which may narrow its gap.", "r²SCAN+U can choose the wrong magnetic order, or give one to a crystal that really has none."], "structure": {"cell": {"a": 5.392, "b": 14.921, "c": 9.151, "beta": 98.81}, "sites": [["Dy", "4e", 0.2452, 0.0872, 0.4732], ["Cu", "4e", 0.2291, 0.223, 0.1713], ["Te", "4e", 0.2508, 0.6526, 0.7813], ["Te", "4e", 0.2726, 0.5882, 0.2948], ["Cl", "4e", 0.2193, 0.1068, 0.951], ["O", "4e", 0.001, 0.1753, 0.6017], ["O", "4e", 0.0262, 0.6762, 0.225], ["O", "4e", 0.129, 0.5169, 0.1364], ["O", "4e", 0.3763, 0.5449, 0.8725], ["O", "4e", 0.4694, 0.1399, 0.2944], ["O", "4e", 0.4868, 0.2127, 0.5937]], "relaxed_in": "r²SCAN+U (U = 3 eV on Cu)", "starting_structure": "a measured one from the Crystallography Open Database"}, "values": {"mean_charges_e": {"Dy": 2.29, "Cu": 1.23, "Te": 2.37, "Cl": -0.74, "O": -1.25}, "charges_of_unlike_sites_e": {"O1": -1.23, "O2": -1.24, "O3": -1.28, "O4": -1.3, "O5": -1.24, "O6": -1.23}, "mean_basin_volumes_Å3": {"Dy": 13.0, "Cu": 10.7, "Te": 20.6, "Cl": 32.3, "O": 14.1}}, "ground_state": {"method": "r²SCAN+U", "program": "our DFT code", "energy_above_hull_meV_per_atom": 0, "magnetic_order_without_4f_moments": "antiferromagnetic"}, "run_times": {"this_property": ["Our DFT code, r²SCAN+U single point with Bader charges (88 atoms, 32 k-points, spin-polarised): 3.5 min on 32 vCPUs (AMD EPYC)."]}}